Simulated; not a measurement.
{"formula": "RbLi7Si2O8", "space_group": "C2/m", "property": "Raman spectrum", "method": {"name": "harmonic modes at Γ, from force constants, Born charges and Raman tensors by perturbation theory in r²SCAN, with Placzek's formula for a powder's areas at 532 nm and 300 K, off resonance", "program": "The DFT code, with our own scripts for the modes, their symmetries and their areas", "known_error": "In our tests on 40 insulators, half of 110 measured Raman lines were met within 1.4%, and nine in ten within 7%; the line of largest area was the one that is measured strongest in 8 of 10 crystals (whose spectra we took from memory), and no efficiency was set against a measured one."}, "notes": ["Strongest means of largest area. Widths aren't calculated, and a narrow line may stand taller.", "Only a few kinds of bond are examined in naming a mode's motion, so it may also stretch others.", "Wavevectors q are in the reciprocal axes of the conventional cell.", "The remaining notes are on the crystal's structure and ground state.", "The gap in r²SCAN is typically 20 to 30% too narrow, by our tests."], "caution": "Some of these results are doubtful; see the notes after them.", "values": {"lines_allowed_by_symmetry": 51, "strongest_line_cm-1": 832, "strongest_line_percent_of_area": 27, "strongest_line_efficiency_1e-9_per_cm_per_sr": 20, "total_efficiency_1e-9_per_cm_per_sr": 72, "lines": [{"frequency_cm-1": 72, "symmetry": "Bg", "area_percent_of_strongest": 14, "kinetic_energy_and_motion": "O 44%, Li 42%"}, {"frequency_cm-1": 82, "symmetry": "Ag", "area_percent_of_strongest": 2, "kinetic_energy_and_motion": "Rb 98%"}, {"frequency_cm-1": 85, "symmetry": "Ag", "area_percent_of_strongest": 4, "kinetic_energy_and_motion": "Rb 94%"}, {"frequency_cm-1": 106, "symmetry": "Bg", "area_percent_of_strongest": 7, "kinetic_energy_and_motion": "Li 62%, O 30%"}, {"frequency_cm-1": 108, "symmetry": "Ag", "area_percent_of_strongest": 30, "kinetic_energy_and_motion": "Li 48%, O 46%"}, {"frequency_cm-1": 148, "symmetry": "Bg", "area_percent_of_strongest": 1, "kinetic_energy_and_motion": "O 47%, Rb 24%, Si 16%"}, {"frequency_cm-1": 149, "symmetry": "Ag", "area_percent_of_strongest": 2, "kinetic_energy_and_motion": "O 83%; turns SiO₄ groups"}, {"frequency_cm-1": 156, "symmetry": "Bg", "area_percent_of_strongest": 2, "kinetic_energy_and_motion": "Rb 35%, O 32%, Li 23%"}, {"frequency_cm-1": 166, "symmetry": "Ag", "area_percent_of_strongest": 2, "kinetic_energy_and_motion": "O 54%, Si 27%, Li 19%; shifts SiO₄ groups"}, {"frequency_cm-1": 174, "symmetry": "Ag", "area_percent_of_strongest": 17, "kinetic_energy_and_motion": "O 62%, Si 24%; shifts SiO₄ groups"}, {"frequency_cm-1": 174, "symmetry": "Bg", "area_percent_of_strongest": 10, "kinetic_energy_and_motion": "O 37%, Rb 30%, Li 22%"}, {"frequency_cm-1": 216, "symmetry": "Bg", "area_percent_of_strongest": "<1", "kinetic_energy_and_motion": "O 82%; turns SiO₄ groups"}, {"frequency_cm-1": 223, "symmetry": "Ag", "area_percent_of_strongest": 1, "kinetic_energy_and_motion": "O 63%, Li 35%"}, {"frequency_cm-1": 237, "symmetry": "Bg", "area_percent_of_strongest": 3, "kinetic_energy_and_motion": "O 66%, Li 25%"}, {"frequency_cm-1": 261, "symmetry": "Ag", "area_percent_of_strongest": "<1", "kinetic_energy_and_motion": "O 58%, Si 38%; shifts SiO₄ groups"}, {"frequency_cm-1": 267, "symmetry": "Bg", "area_percent_of_strongest": "<1", "kinetic_energy_and_motion": "O 89%; turns SiO₄ groups"}, {"frequency_cm-1": 277, "symmetry": "Bg", "area_percent_of_strongest": 2, "kinetic_energy_and_motion": "O 64%, Li 28%; turns SiO₄ groups"}, {"frequency_cm-1": 279, "symmetry": "Ag", "area_percent_of_strongest": "<1", "kinetic_energy_and_motion": "O 54%, Si 40%; shifts SiO₄ groups"}, {"frequency_cm-1": 298, "symmetry": "Ag", "area_percent_of_strongest": 1, "kinetic_energy_and_motion": "Li 74%, O 22%"}, {"frequency_cm-1": 378, "symmetry": "Ag", "area_percent_of_strongest": 7, "kinetic_energy_and_motion": "O 61%, Li 37%; bends SiO₄ groups"}, {"frequency_cm-1": 379, "symmetry": "Bg", "area_percent_of_strongest": "<1", "kinetic_energy_and_motion": "Li 73%, O 25%"}, {"frequency_cm-1": 382, "symmetry": "Bg", "area_percent_of_strongest": "<1", "kinetic_energy_and_motion": "Li 76%, O 21%"}, {"frequency_cm-1": 385, "symmetry": "Bg", "area_percent_of_strongest": "<1", "kinetic_energy_and_motion": "O 57%, Li 42%"}, {"frequency_cm-1": 406, "symmetry": "Ag", "area_percent_of_strongest": 9, "kinetic_energy_and_motion": "Li 49%, O 44%"}, {"frequency_cm-1": 407, "symmetry": "Ag", "area_percent_of_strongest": 6, "kinetic_energy_and_motion": "Li 58%, O 39%"}, {"frequency_cm-1": 419, "symmetry": "Bg", "area_percent_of_strongest": "<1", "kinetic_energy_and_motion": "O 67%, Li 28%; bends SiO₄ groups"}, {"frequency_cm-1": 425, "symmetry": "Ag", "area_percent_of_strongest": 6, "kinetic_energy_and_motion": "Li 57%, O 40%"}, {"frequency_cm-1": 451, "symmetry": "Ag", "area_percent_of_strongest": "<1", "kinetic_energy_and_motion": "Li 50%, O 43%"}, {"frequency_cm-1": 470, "symmetry": "Ag", "area_percent_of_strongest": "<1", "kinetic_energy_and_motion": "Li 80%, O 19%"}, {"frequency_cm-1": 476, "symmetry": "Bg", "area_percent_of_strongest": 1, "kinetic_energy_and_motion": "Li 78%, O 18%"}, {"frequency_cm-1": 488, "symmetry": "Ag", "area_percent_of_strongest": 4, "kinetic_energy_and_motion": "Li 75%, O 22%"}, {"frequency_cm-1": 497, "symmetry": "Ag", "area_percent_of_strongest": 3, "kinetic_energy_and_motion": "O 53%, Li 29%, Si 18%; bends SiO₄ groups"}, {"frequency_cm-1": 505, "symmetry": "Bg", "area_percent_of_strongest": "<1", "kinetic_energy_and_motion": "O 58%, Li 40%"}, {"frequency_cm-1": 530, "symmetry": "Ag", "area_percent_of_strongest": 2, "kinetic_energy_and_motion": "Li 45%, O 44%"}, {"frequency_cm-1": 543, "symmetry": "Ag", "area_percent_of_strongest": "<1", "kinetic_energy_and_motion": "Li 67%, O 30%"}, {"frequency_cm-1": 551, "symmetry": "Bg", "area_percent_of_strongest": 3, "kinetic_energy_and_motion": "Li 74%, O 26%"}, {"frequency_cm-1": 557, "symmetry": "Bg", "area_percent_of_strongest": 4, "kinetic_energy_and_motion": "Li 72%, O 26%"}, {"frequency_cm-1": 585, "symmetry": "Bg", "area_percent_of_strongest": 3, "kinetic_energy_and_motion": "O 58%, Li 36%; bends SiO₄ groups"}, {"frequency_cm-1": 588, "symmetry": "Bg", "area_percent_of_strongest": 3, "kinetic_energy_and_motion": "O 51%, Li 39%; bends SiO₄ groups"}, {"frequency_cm-1": 590, "symmetry": "Ag", "area_percent_of_strongest": 2, "kinetic_energy_and_motion": "Li 59%, O 36%"}, {"frequency_cm-1": 597, "symmetry": "Ag", "area_percent_of_strongest": "<1", "kinetic_energy_and_motion": "Li 57%, O 38%"}, {"frequency_cm-1": 619, "symmetry": "Ag", "area_percent_of_strongest": "<1", "kinetic_energy_and_motion": "Li 65%, O 27%"}, {"frequency_cm-1": 630, "symmetry": "Ag", "area_percent_of_strongest": 27, "kinetic_energy_and_motion": "O 52%, Li 45%"}, {"frequency_cm-1": 832, "symmetry": "Ag", "area_percent_of_strongest": 100, "kinetic_energy_and_motion": "O 98%; stretches Si–O symmetrically"}, {"frequency_cm-1": 841, "symmetry": "Ag", "area_percent_of_strongest": 27, "kinetic_energy_and_motion": "O 92%; stretches Si–O symmetrically"}, {"frequency_cm-1": 883, "symmetry": "Ag", "area_percent_of_strongest": "<1", "kinetic_energy_and_motion": "O 55%, Si 43%; stretches Si–O antisymmetrically"}, {"frequency_cm-1": 898, "symmetry": "Bg", "area_percent_of_strongest": 11, "kinetic_energy_and_motion": "O 52%, Si 48%; stretches Si–O antisymmetrically"}, {"frequency_cm-1": 900, "symmetry": "Ag", "area_percent_of_strongest": 7, "kinetic_energy_and_motion": "O 54%, Si 46%; stretches Si–O antisymmetrically"}, {"frequency_cm-1": 918, "symmetry": "Ag", "area_percent_of_strongest": 18, "kinetic_energy_and_motion": "O 52%, Si 47%; stretches Si–O antisymmetrically"}, {"frequency_cm-1": 920, "symmetry": "Bg", "area_percent_of_strongest": 10, "kinetic_energy_and_motion": "O 51%, Si 48%; stretches Si–O antisymmetrically"}, {"frequency_cm-1": 944, "symmetry": "Ag", "area_percent_of_strongest": 8, "kinetic_energy_and_motion": "O 58%, Si 40%; stretches Si–O antisymmetrically"}], "optical_modes_by_where_symmetry_allows_them": {"Raman": "30Ag + 21Bg", "infrared": "22Au + 32Bu"}, "mean_electronic_permittivity": 2.58}, "structure": {"cell": {"a": 15.568, "b": 6.341, "c": 7.73, "beta": 90.54}, "sites": [["Rb", "4i", 0.2446, 0, 0.4689], ["Li", "2a", 0, 0, 0], ["Li", "2b", 0, 0.5, 0], ["Li", "4i", 0.0672, 0, 0.2897], ["Li", "4i", 0.3569, 0, 0.1343], ["Li", "8j", 0.0687, 0.2542, 0.633], ["Li", "8j", 0.1843, 0.2572, 0.1322], ["Si", "4i", 0.1468, 0, 0.861], ["Si", "4i", 0.4296, 0, 0.7066], ["O", "4i", 0.0522, 0, 0.7641], ["O", "4i", 0.1279, 0, 0.0697], ["O", "4i", 0.384, 0, 0.8975], ["O", "4i", 0.467, 0, 0.2506], ["O", "8j", 0.0984, 0.2831, 0.3944], ["O", "8j", 0.1965, 0.2172, 0.8063]], "relaxed_in": "r²SCAN", "starting_structure": "a calculated one from the Materials Project"}, "ground_state": {"method": "r²SCAN", "program": "dft", "energy_above_hull_meV_per_atom": 0, "magnetic_order": "none"}, "notes_on_the_results": {"notes": ["In the vibration at 832 cm⁻¹, with the largest move of an atom taken as 0.1 Å, the first-order changes of length include +0.02 to +0.11 Å for Si–O (1.64 to 1.65 Å long), −0.11 to +0.01 Å for Li–O (1.88 to 2.06 Å long, and changing most at 1.90) and −0.08 to 0.00 Å for Rb–O (2.94 to 3.05 Å long, and changing most at 2.94).", "For the three strongest lines, the sites with at least 15% of the kinetic energy are: O6 (49%), O1 (21%) and O2 (20%) in the Ag line at 832 cm⁻¹; Li6 (26%), Li5 (21%) and O6 (21%) in the Ag line at 108 cm⁻¹; Li6 (18%) and Li5 (17%) in the Ag line at 630 cm⁻¹. An element's sites are numbered in the structure's order.", "The lowest frequency is too near zero to tell whether the crystal would distort, since for such a vibration a real one under 41 cm⁻¹ can't be told from an imaginary one.", "An imaginary mode, Au at 15i cm⁻¹, isn't Raman-active, and so isn't among the lines.", "Its harmonic spectrum, by frozen waves, has a mode of 59i cm⁻¹ at q = (0, 0, 1/2), so the crystal may distort at 0 K, and all of this is for the undistorted structure."]}, "run_times": {"this_property": ["r²SCAN DFPT Γ-point phonons, permittivity and Born charges with their ground state (36 atoms, 30 k-points, further k-points of its own for the field's response): 2.0 min on 16 vCPUs (Intel Xeon).", "r²SCAN DFPT Raman tensors and χ⁽²⁾ with their ground state (36 atoms, 18 k-points, 48-point k-mesh for the density and further k-points of its own for the field's response): 1.9 min on 16 vCPUs (Intel Xeon).", "Together these used 62 vCPU-minutes."]}}